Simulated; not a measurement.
{"formula": "LiGeVO5", "space_group": "P2_1/m", "property": "refractive index and optical absorption", "method": {"name": "r²SCAN by independent particles, moved to HSE06's gap, without excitons, local fields, phonons or spin–orbit coupling", "program": "dft", "known_error": "In our tests on 54 crystals with direct gaps over 1.2 eV, it missed the refractive index measured below the gap by 3% on average, while Abbe numbers were about a quarter too high, and absorption near the edge was often only half the measured."}, "notes": ["The onsets share the error of HSE06's gap. In our tests on 25 oxides of early transition metals to which it gave 2 to 4 eV, HSE06 missed the measured gap, mostly an edge of absorption, by 0.4 eV on average, and was usually too wide.", "The remaining notes are on the crystal's structure and ground state.", "In a chromate or an alkali metal's vanadate, the gap in r²SCAN can be too wide, as four were by 15 to 23% in our tests."], "caution": "The crystal's structure or ground state is in some doubt; see the notes after the results.", "values": {"refractive_index_at_long_wavelengths": 1.94, "electronic_permittivity": 3.78, "refractive_index_at_589_nm": 2.0, "refractive_index_at_589_nm_by_polarisation": {"at 13° from a": 1.93, "along b": 2.01, "at 18° from c": 2.06}, "birefringence_at_long_wavelengths": 0.101, "birefringence_at_589_nm": 0.126, "abbe_number": 22, "onset_of_direct_absorption_at_1_per_μm_eV": 4.17, "onset_above_band_gap_eV": 0.31, "onset_of_direct_absorption_at_10_per_μm_eV": 4.24, "direct_absorption_at_589_nm_per_μm": 0, "efficiency_of_an_ideal_solar_cell_0.5_μm_thick_by_direct_absorption_percent": 0.0}, "structure": {"cell": {"a": 4.693, "b": 6.304, "c": 6.529, "beta": 94.64}, "sites": [["Li", "2a", 0, 0, 0], ["Ge", "2e", 0.4777, 0.25, 0.7522], ["V", "2e", 0.6113, 0.25, 0.2491], ["O", "2e", 0.2736, 0.25, 0.1876], ["O", "2e", 0.6423, 0.25, 0.5216], ["O", "2e", 0.7412, 0.25, 0.955], ["O", "4f", 0.2577, 0.0257, 0.7659]], "relaxed_in": "r²SCAN", "starting_structure": "a calculated one from the Alexandria database"}, "ground_state": {"method": "r²SCAN", "program": "dft", "energy_above_hull_meV_per_atom": 53, "magnetic_order": "none"}, "notes_on_the_results": {"notes": ["Every transition is moved up by 1.37 eV, which makes the least direct gap 4.16 eV, as in HSE06. The band gap in HSE06 is 3.86 eV, and without phonons nothing is absorbed between the two.", "The transition across r²SCAN's least direct gap, at Γ, is forbidden or nearly so: its Kane energy 2|p|²/m is under 0.01 eV. The first transition at that point whose mean Kane energy is 1 eV or more lies 2.45 eV higher. But absorption is strong just above that gap, so the transition across the least direct gap doesn't describe the edge.", "The polarisations' onsets lie close together: their spread, from where one reaches 1 per μm to where all do, is 0.06 eV.", "Up to 11 eV, the mean ε₂, smoothed by 0.1 eV, has peaks of 0.89 at 4.3 eV, 4.9 at 5.3 eV, 5.9 at 7.6 eV and 3.9 at 9.0 eV.", "The remaining notes are on the crystal's structure and ground state.", "Learned potentials relaxed some other structures of this formula and put them higher, and DFT didn't calculate them, so one may still be lower."]}, "run_times": {"this_property": ["HSE06 single point with band energies (16 atoms, 54 k-points, bands at 7 k-points): 30 s on 16 vCPUs (Intel Xeon).", "r²SCAN single point with independent-particle optics (16 atoms, 90 k-points, 45-point k-mesh for the optics, 114 bands, k·p interpolation between the k-points): 62 s on 4 vCPUs (Intel Xeon).", "r²SCAN single point with independent-particle optics (16 atoms, 90 k-points, 1 k-point for the optics, 35 empty bands): 25 s on 4 vCPUs (Intel Xeon).", "Together these used 14 vCPU-minutes."]}}